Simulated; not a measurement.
{"formula": "Ta2O5", "space_group": "C2/c", "property": "point defect", "of": {"defect": "interstitial Au"}, "method": {"name": "r²SCAN supercell at one k-point, searched from several starting structures in PBEsol, corrected for its size, and set against HSE06's band edges, with the energies of the states that are stable or nearly so from a larger supercell of 168 atoms", "program": "VASP 6.6.1, with our DFT code for the band edges and the permittivity, and pydefect 0.10.1 for the correction", "known_error": "Twenty-nine levels of Ti to Cu, nearly all in tetrahedral semiconductors, were 0.2 eV from measured ones on average, but both in gaps of over 3.5 eV were 0.8 too high; formation energies were 0.5 eV off for Schottky and Frenkel pairs, nearly all in halides, and a like calculation of neutral oxygen vacancies was 0.8 eV off; those tests had no larger supercell and no 4d or 5d guest."}, "notes": ["Charges from +4 to +1 were calculated, in a supercell of 70 atoms whose images lie 9.7 Å apart. There, at one mean-value k-point, away from Γ, VASP relaxed 21 defect structures with PBEsol, and then, with r²SCAN, the best at each charge that the defect held. A relaxation stops, often at its first step in the second functional, once it is predicted to gain under 4 meV more in the first or 8 meV in the second, and that gain is counted. One that runs out of steps may have up to 50 meV left. The size correction (after Kumagai and Oba) uses a static permittivity of 20 to 47 by axis.", "Where Au has a partly filled d or f shell, its levels are less sure, since r²SCAN misplaces such a shell.", "Spin–orbit coupling is left out, though it is strong in the 5d shell of Au, so any level or spin that involves that shell is less sure.", "The remaining notes are on the crystal's structure and ground state.", "In a wide-gap oxide of Ti, V, Nb, Ta, Mo or W, the gap in r²SCAN is typically 0 to 15% below the measured edge of absorption, by our tests."], "caution": "Some of these results are doubtful; see the notes after them.", "values": {"host_band_gap_eV": 4.69, "stable_charges": [4, 3, 1], "further_charges_may_be_stable": true, "transition_levels": [{"charges": "+4/+3", "above_valence_band_eV": 1.25, "below_conduction_band_eV": 3.44}, {"charges": "+3/+1", "above_valence_band_eV": 1.75, "below_conduction_band_eV": 2.94}], "formation_energy_with_fermi_level_at_valence_band_top_eV": {"+4": -4.08, "+3": -2.83, "+2": -0.83, "+1": 0.67}, "formation_energy_with_fermi_level_in_mid_gap_eV": 3.01, "growth_for_these_energies": {"favours_the_defect": "most", "chemical_potentials_from_elements_at_0_K_eV": {"Au": 0.0}, "in_equilibrium_with": ["elemental Au"]}, "unpaired_electrons": {"+4": 1, "+3": 0, "+1": 0}, "capture_of_a_carrier": {"charge_before": 3, "captures": "electron", "zero_phonon_line_eV": 2.69, "relaxation_energy_eV": 1.27, "mean_phonon_energy_meV": 63, "huang_rhys_factor": 20.2, "classical_barrier_to_nonradiative_capture_eV": 0.4, "emission_peak_if_radiative_eV": 1.42, "emission_width_at_300_K_eV": 0.73}}, "structure": {"cell": {"a": 12.82, "b": 4.867, "c": 5.534, "beta": 103.83}, "sites": [["Ta", "8f", 0.1403, 0.2463, 0.2653], ["O", "4e", 0, 0.1032, 0.25], ["O", "8f", 0.1103, 0.4452, 0.975], ["O", "8f", 0.2049, 0.0707, 0.6276]], "relaxed_in": "r²SCAN", "starting_structure": "a calculated one from the Open Quantum Materials Database"}, "ground_state": {"method": "r²SCAN", "program": "our DFT code", "energy_above_hull_meV_per_atom": 0, "magnetic_order": "none"}, "notes_on_the_results": {"notes": ["Aligned by the mean electrostatic potential, HSE06's valence-band top lies 0.72 eV below r²SCAN's, and its conduction-band bottom 0.33 eV above r²SCAN's, whose gap is 3.64 eV with the supercell's settings. These values leave out spin–orbit coupling, which narrows the ground state's gap by 0.04 eV. Unless it is said below, a deep level stays put while those edges move, so its depth changes by that edge's shift.", "With r²SCAN, VASP also relaxed the states that are stable or nearly so in a larger supercell, of 168 atoms whose images lie 12.8 Å apart, and corrected them likewise. That changed their energies by +0.15 eV at +4, 0.00 eV at +3, −0.07 eV at +2 and −0.03 eV at +1. The results include those changes, while the structures, the relaxation that follows a capture and any other state's energy are the first cell's. Counting from the valence-band top, the first cell alone gave (+4/+3) at 1.40 eV; (+3/+1) at 1.77 eV; (+1/0) not settled. A still larger cell might move (+4/+3) by up to as much again, either way.", "The level (+3/+1) takes more than one electron at once (negative U), and there the charge +2 lies 0.25 eV higher. It isn't known whether the defect can turn negative.", "At a charge of +3, it has 5 O at 1.99 to 2.39 Å. At a charge of +4, with one unpaired electron and 80% of the atoms' spin on one Au and two O, it has 6 O at 1.99 to 2.29 Å. At a charge of +1, it has 3 O at 2.00 to 2.35 Å.", "At a charge of +3 the defect can capture an electron from the conduction-band bottom, which frees 2.69 eV. The atoms then move, by 3.7 amu^½ Å in mass-weighted distance, and give 1.27 eV to phonons, so the emission peaks at 1.42 eV. Of that relaxation, 0.29 eV is the correction for the cell's size, mostly for the ions' polarisation beyond it. The motion and its forces are only those within the cell. By the forces that set off that motion, the phonons' mean energy is 63 meV, and so the Huang–Rhys factor is 20. That makes the band 0.67 eV wide at half its height in the cold, and 0.73 eV at 300 K. The two states' parabolas cross 0.40 eV up, which is the classical barrier to capture without light. Any error in HSE06's gap passes into these energies. This capture is at the level (+3/+2), 2.00 eV above the valence-band top and 2.69 eV below the conduction-band bottom. That isn't among the levels above, since the state at a charge of +2 misses being stable by 0.25 eV where it comes nearest. In that state, with one unpaired electron and 48% of the atoms' spin on one Au, it has 5 O at 2.04 to 2.34 Å. Stiff modes rule the phonons' mean energy, so the Huang–Rhys factor is a lower bound. This isn't the light of a transition within Au's own d or f shells, which wasn't calculated. In our tests in GaN, this method's emission peaks were 0.15 to 0.9 eV too low.", "These further numbers aren't settled. With a calculated band mass of 2 free-electron masses, a hydrogen-like model would bind the electron at a charge of 0 by roughly 0.03 eV.", "No charge more negative than +1 was calculated. The defect may rearrange again to take more carriers, so which of those are stable isn't known.", "These numbers aren't settled, and are only for information. With the Fermi level at the valence-band top, the formation energy came out at 5.33 eV or less at a charge of 0. A bound isn't a run's energy, but that of the next charge with a weakly bound carrier added.", "With the Fermi level less than 1.02 eV above the valence-band top its energy is below zero, so it would form until it had pushed the Fermi level back.", "The size correction reaches 1.9 eV in the first supercell, so the energy at a charge of +4 is less sure. No charge more positive than +4 was calculated, though it may reach one, so a level may be missing, and the formation energy too high. Each charge's spin was chosen at a k-point that splits degenerate levels, and in PBEsol unless another came close there, so a higher one may be the true one. Only its likeliest places were calculated, so a lower one may have been missed. Only the nearest neighbours are listed, so longer bonds may be left out. In such a compound of Ta, HSE06's gap may be too wide as well as too narrow, and the levels' depths err with it. The edges' error also passes into the formation energies of charged states, and of those with a shallow or localised carrier.", "This defect has no settled list of stable charges in HSE06, so the functionals aren't compared on those, or on whether it has donor or acceptor levels. Of the levels that can be compared, (+4/+3) differs most: r²SCAN and HSE06 put it 27% and 23% of the way up their gaps, and differ by 4% of the gap. Levels that aren't settled in HSE06 are left out of this comparison, and the functionals may differ more on those. These results aren't independent: the hybrid starts from r²SCAN's structures and spins and tries no other charge, and r²SCAN takes HSE06's band edges. The defect wasn't calculated in DD-RSH-CAM.", "Across a series of dopants between the atoms in this crystal, r²SCAN, HSE06 and DD-RSH-CAM mostly agree on the trend of the levels that all three give as values. Among 7 dopants, 13 pairs of those levels have the same charges and lie at least 5% of the gap apart in some functional, and all three put 11 of these pairs in the same order. That leaves out any level that one of them doesn't settle, on which they may agree less. On whether a dopant can turn positive, negative, both or neither anywhere in the gap, they agree for 6 of the 6 whose stable charges all three give."]}, "run_times": {"this_property": ["Our DFT code, r²SCAN single point (14 atoms, 60 k-points): 4 s on 4 vCPUs (AMD EPYC).", "Our DFT code, HSE06 single point with band energies (14 atoms, 36 k-points, bands at 7 k-points): 61 s on 16 vCPUs (AMD EPYC).", "Our DFT code, r²SCAN single point with band energies (14 atoms, 120 k-points, bands at 4 k-points): 8 s on 4 vCPUs (AMD EPYC).", "Our DFT code, r²SCAN DFPT Γ-point phonons, permittivity and Born charges with their ground state (14 atoms, 60 k-points, further k-points of its own for the field's response): 23 s on 16 vCPUs (AMD EPYC).", "pydefect, finite-size charge corrections, 31 runs: 2 to 4 s each on 4 vCPUs (AMD EPYC), summing to 75 s.", "Its runs, timed or not, include those on the perfect crystal, and any on an element, but not those behind its hull of competing phases."]}}